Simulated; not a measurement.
{"formula": "K2Mo2O5(C2O4)2·2H2O", "space_group": "P2_1/c", "property": "effective masses", "method": {"name": "r²SCAN+U+rVV10 without spin–orbit coupling or phonons, as the bare bands' conductivity masses, averaged over each edge's carriers at 300 K", "program": "The DFT code and BoltzTraP2 26.3.1"}, "notes": ["A carrier's mass is the harmonic mean over directions.", "The distance to the next band is the least at one k-point, among the states within 0.1 eV of the edge.", "A density-of-states mass gives the effective density of states at 300 K, and can lie under the conductivity mass where a band isn't parabolic.", "Values are capped at 50 mₑ. A heavier mass is only rough, and the interpolation's noise can make it far too light.", "Coordinates of k are in the reciprocal axes of the conventional cell.", "The remaining notes are on the crystal's structure and ground state.", "In our tests on oxides, the gap in r²SCAN with a U missed measured ones by 0.5 eV on average, and was about as often too wide as too narrow."], "caution": "Some of these results are doubtful; see the notes after them.", "structure": {"cell": {"a": 7.388, "b": 14.159, "c": 6.459, "beta": 93.45}, "sites": [["K", "4e", 0.1889, 0.1365, 0.3526], ["Mo", "4e", 0.1029, 0.6083, 0.6274], ["H", "4e", 0.2606, 0.68, 0.2641], ["H", "4e", 0.2799, 0.5664, 0.2543], ["C", "4e", 0.4694, 0.6779, 0.7653], ["C", "4e", 0.4927, 0.5694, 0.754], ["O", "2a", 0, 0, 0], ["O", "4e", 0.0401, 0.198, 0.9515], ["O", "4e", 0.0621, 0.5878, 0.8794], ["O", "4e", 0.213, 0.6199, 0.3129], ["O", "4e", 0.3096, 0.7061, 0.6948], ["O", "4e", 0.3547, 0.5263, 0.6722], ["O", "4e", 0.3641, 0.0341, 0.6758], ["O", "4e", 0.4108, 0.2298, 0.6647]], "relaxed_in": "r²SCAN+U+rVV10 (U = 2.7 eV on Mo)", "starting_structure": "a measured one from the Crystallography Open Database"}, "values": {"electron_mass_mₑ": 24, "electron_masses_by_direction_mₑ": {"along c": 8.8, "normal to the bc plane": "over 50", "along b": "over 50"}, "electron_density_of_states_mass_mₑ": 14, "effective_density_of_conduction_states_at_300_K_per_cm3": 1.3e+21, "conduction_bottom_at": "near k = (0, 0.17, 0)", "distance_to_the_next_conduction_band_eV": 0.0, "hole_mass_mₑ": 21, "hole_masses_by_direction_mₑ": {"along b": 12, "at 8° from the normal to the bc plane": 19, "at 8° from c": "over 50"}, "hole_density_of_states_mass_mₑ": 21, "effective_density_of_valence_states_at_300_K_per_cm3": 2.4e+21, "valence_top_at": "near k = (0, 0.17, 0)", "distance_to_the_next_valence_band_eV": 0.0}, "ground_state": {"method": "r²SCAN+U+rVV10", "program": "dft", "energy_above_hull_meV_per_atom": 94, "magnetic_order": "none"}, "notes_on_the_results": {"notes": ["Electrons, whose edge lies at a point near k = (0, 0.17, 0): 8.80 mₑ along c, 100 normal to the bc plane and 310 along b, with a harmonic mean of 23.7. Their density-of-states mass, with all bands and valleys, is 13.8 mₑ. At the edge's own wavevector, the next band lies 0.01 eV higher. Among the states within 0.1 eV of the edge, that vertical distance falls to zero.", "Holes, whose edge lies at a point near k = (0, 0.17, 0): 12.5 mₑ along b, 19.3 at 8° from the normal to the bc plane and 71 at 8° from c, with a harmonic mean of 20.6. Their density-of-states mass, with all bands and valleys, is 21.1 mₑ. At the edge's own wavevector, the next band lies 0.02 eV lower. Among the states within 0.1 eV of the edge, that vertical distance falls to zero."], "on_the_method": {"known_error": "We have no test on bands as narrow as its electrons' and holes', whose masses depend strongly on the functional and the U, and whose real carriers often hop as small polarons."}}, "run_times": {"this_property": ["r²SCAN+U+rVV10 single point with band energies, 6 runs (54 atoms, 60 k-points): from 21 s (bands at 1 k-point) to 2.3 min (bands at 320 k-points) on 16 vCPUs (AMD EPYC), summing to 8.0 min.", "BoltzTraP2, band interpolation and Boltzmann transport (54 atoms, 11 bands, 326 irreducible k-points): 5 s on 4 vCPUs (AMD EPYC).", "Together these used 2.1 vCPU-hours."]}}